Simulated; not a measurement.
{"step": "AlBrCl* → AlCl* + Br*", "face": "Al₃Sc(111)", "about": "Part of a network of reactions for the thermal atomic layer deposition of Al3Sc on itself. The slab was cut from the crystal at rev-vdW-DF2's lattice (a = 4.094 Å), and is 7.3 Å thick, with its lowest 50% of atoms held and Al and Sc outermost. In rev-vdW-DF2 it had the lowest surface energy of 9 endings of 5 low-index faces that aren't polar, each in its smallest cell, at chemical potentials midway between those of the film's equilibria with its two neighbouring solids. In rev-vdW-DF2's tests of this slab with Cl, CO and an adatom, a finer k-mesh than the energies' moved an energy of adsorption by up to 0.03 eV (2.3%), a wider cell (where the site was the same) by 0.04 eV (2.8%), and more held layers by 0.11 eV (7.6%), where the percentages are of those energies' mean size.", "method": "Plane-wave PAW DFT in our DFT code. rev-vdW-DF2 made the structures and vibrations, from starts that learned potentials proposed, and r²SCAN+rVV10, optB88-vdW and RPBE are single points on those structures. optB88-vdW is close kin to rev-vdW-DF2, so their agreement shows little, and RPBE has no dispersion, so it binds large fragments too weakly. A star marks what is adsorbed. Each fragment is alone in its cell on a clean face, where a film that grows is crowded and rough. Energies are electronic, with no zero-point energy unless they say so. The slab is Al48Sc16, with its lowest 32 atoms held, in a cell of 1.16 nm² by 25 Å, with a dipole correction. Its k-mesh is 2×2 shifted for structures and 3×3 shifted for energies, which are extrapolated from a Gaussian smearing of 0.2 eV. Each energy had a search for lower electronic states. rev-vdW-DF2's also tested for a magnet, and the other methods have spin only where it found one. Wavenumbers are with the slab held still, so by the reduced mass the stretch of a bond to one of its atoms is too low, by up to about half where that atom is much the lighter. Reactants and products are each at their lowest found, and apart, from runs that aren't among those timed here. Atoms count as bonded within 1.22 times the sum of their covalent radii plus 0.1 Å, and hollows of different stacking aren't told apart.", "search": "The learned potential PET-MAD began 18 scans and 40 guesses with the bonds half made, and refined the lowest, which it also tried at 24 other places. Another learned potential climbed from 32 copies of the lowest tops. DFT tried 4 of the lowest paths, and a lower one may exist. Moves between sites and conformers are taken to be faster than the step. One calculator jumped between all these structures, which is the likely cause of any warning on its trajectory's energy.", "known_errors": ["Against 15 barriers of small molecules on Ru, Rh, Ir and NiAl, derived from measurements (three are those of functionals that match molecular beams, one of them RPBE), the mean absolute error was 0.41 eV (46% of the mean size) in rev-vdW-DF2, 0.50 (55%) in r²SCAN+rVV10, 0.35 (39%) in optB88-vdW and 0.16 (18%) in RPBE. On average rev-vdW-DF2 put the 7 from the gas 0.56 eV (77%) too low, the 5 splittings on the surface 0.29 eV (31%) too low and the 3 recombinations 0.28 eV (22%) too high. In rev-vdW-DF2, 29 differences between them of over 0.2 eV (0.87 on average) were 58% off, and 86% had the right sign. So rev-vdW-DF2 missed our pass mark (0.2 eV and 25%, with differences under 50% off and 85% right in sign). RPBE met it. Trends between faces are barely tested. No measured case had a halogen, a precursor or a large ligand, or was on Mo or a silicide.", "In all 26 whole reactions that were checked against tabulated enthalpies (of metal halides, carbonyls and RuO₄), all four methods put the way from the gaseous precursor to the film too far uphill, by a mean 1.6 to 1.9 eV a molecule (47% to 57% of the mean size). Their spread doesn't show this error, and how it's shared among the steps is unknown.", "A random 162 steps were searched again on PET-MAD alone, about three times as hard and from another seed. In rev-vdW-DF2 its top was over 0.1 eV lower (about 14% of a typical barrier) in 24, and that much higher in 11. Only 10 of the lower ones were converged saddles that lead to the products, and those were at most 0.5 eV lower.", "As a test of the program alone, VASP made r²SCAN+rVV10 single points on the same structures for 1099 steps of smaller fragments without spin. Its barriers differed from our DFT code's by a mean 0.004 eV (0.6% of their mean size), and by at most 0.03."], "outcome": "The top is a saddle that was converged on DFT's forces, with a negative curvature along its mode. DFT relaxations from its two sides gave the structures before and after it. Those could stop at 0.05 eV/Å, so either may be a shelf and no true minimum.", "top_above_the_reactants_eV": {"rev-vdW-DF2": 0.13, "r²SCAN+rVV10": 0.13, "optB88-vdW": 0.13, "RPBE": 0.11, "range": "0.02 eV, 16% of their mean size (0.00 eV without RPBE)"}, "reaction_energy_eV": {"rev-vdW-DF2": -0.15, "r²SCAN+rVV10": -0.22, "optB88-vdW": -0.12, "RPBE": -0.17, "range": "0.10 eV, 61% of their mean size (0.10 eV without RPBE)", "signs": "agree"}, "rates": {"about": "By transition-state theory, at kT/h over the highest in free energy of the top and the two sides, with no tunnelling, diffusion or count of equivalent paths. Where two fragments meet, a constant is per site, and is to be multiplied by both coverages. The adsorbate's atoms vibrate harmonically on a rigid slab, with imaginary modes and those under 50 cm⁻¹ raised to that, which understates the entropy of what is loosely bound.", "°C": [200, 300, 400], "forward": {"rev-vdW-DF2_zero_point_change_to_the_top_eV": -0.01, "rev-vdW-DF2_prefactor_over_the_top_at_300_°C_per_s": "3.6e+12", "log10_rate_constant_per_s": {"rev-vdW-DF2": [11.3, 11.5, 11.7], "r²SCAN+rVV10": [11.3, 11.5, 11.7], "optB88-vdW": [11.3, 11.5, 11.7], "RPBE": [11.5, 11.7, 11.8], "range": [0.2, 0.2, 0.1], "range_without_RPBE": [0.0, 0.0, 0.0]}}, "backward": {"rev-vdW-DF2_zero_point_change_to_the_top_eV": -0.01, "rev-vdW-DF2_prefactor_over_the_top_at_300_°C_per_s": "2.9e+12", "log10_rate_constant_per_s": {"rev-vdW-DF2": [9.5, 10.1, 10.4], "r²SCAN+rVV10": [8.8, 9.4, 9.9], "optB88-vdW": [9.9, 10.3, 10.7], "RPBE": [9.6, 10.1, 10.5], "range": [1.1, 0.9, 0.8], "range_without_RPBE": [1.1, 0.9, 0.8]}}}, "in_rev-vdW-DF2": {"apart": {"AlBrCl*": "Al to 2 Al and 1 Sc; Br to 1 Sc", "AlCl*": "Al to 3 Al", "Br*": "Br to 2 Al and 1 Sc"}, "along_the_path": {"before": {"eV_against_the_top_on_the_structures_mesh": -0.18, "parting_Al1–Br2_Å": 2.43, "bonded": "Al to 2 Al and 1 Sc; Br to 1 Sc"}, "top": {"eV_against_the_top_on_the_structures_mesh": 0.0, "parting_Al1–Br2_Å": 3.2, "bonded": "Al to 3 Al and 1 Sc; Br to 1 Sc"}, "after": {"eV_against_the_top_on_the_structures_mesh": -0.24, "parting_Al1–Br2_Å": 4.37, "bonded": "Al to 3 Al; Br to 2 Al and 1 Sc"}}, "at_the_top": {"bonds_to_the_slab_Å": {"Al1–Al(s)": [2.59, 2.59, 2.81], "Al1–Sc(s)": [3.38], "Br2–Sc(s)": [2.53]}, "own_bonds_Å": {"Al1–Cl3": 2.12}, "bader_charge_e": -0.75, "bader_charges_e": {"Al1": 0.69, "Br2": -0.63, "Cl3": -0.81}, "work_function_eV": {"clean": 4.43, "with_it": 5.17}, "d_band_centre_of_the_bonded_atoms_when_clean_eV": 1.95, "largest_move_of_a_slab_atom_Å": 0.33, "wavenumbers_cm-1": "60i 18 40 48 72 151 167 174 521", "structure_Å": "Al1 0.00 0.00 1.83; Br2 2.68 -1.54 2.65; Cl3 -0.48 0.27 3.87; Sc(s) 2.53 -1.46 0.13; Al(s) -0.37 -1.62 -0.16; Al(s) -1.81 1.04 -0.05; Al(s) 1.21 1.13 -0.17"}}, "run_times": ["a search for a fragment's poses with the learned potential PET-MAD (67 atoms): 282 s on 16 vCPUs (AMD EPYC).", "a search for a step's saddles with the learned potential PET-MAD (67 atoms): 744 s on 16 vCPUs (AMD EPYC).", "rev-vdW-DF2 search for a saddle and its ends in our DFT code, with the learned potential PET-MAD choosing the steps, 2 runs (67 atoms): 174 to 399 s each on 16 vCPUs (AMD EPYC).", "rev-vdW-DF2 relaxation of a slab in our DFT code (64 atoms): 17 s on 16 vCPUs (AMD EPYC).", "rev-vdW-DF2 single point on a slab in our DFT code, with a search for lower electronic states, 3 runs (64 to 67 atoms): 14 to 118 s each on 16 vCPUs (AMD EPYC).", "r²SCAN+rVV10 single point on a slab in our DFT code, with a search for lower electronic states, 2 runs (64 to 67 atoms): 59 to 75 s each on 16 vCPUs (AMD EPYC).", "optB88-vdW single point on a slab in our DFT code, with a search for lower electronic states, 2 runs (64 to 67 atoms): 23 to 30 s each on 16 vCPUs (AMD EPYC).", "RPBE single point on a slab in our DFT code, with a search for lower electronic states, 2 runs (64 to 67 atoms): 12 to 23 s each on 16 vCPUs (AMD EPYC).", "searches for saddles and their ends with a learned potential, and not DFT (67 atoms): 11 s on one shared H100.", "rev-vdW-DF2 force constants of an adsorbate by finite differences in our DFT code (67 atoms): 151 s on 16 vCPUs (AMD EPYC)."]}